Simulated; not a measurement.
{"title": "The residual resistivity of RhAl (CsCl type) with vacancies on sites of Al, 11.8 for each 100 of all its sites, which is 24% of its Al sites", "composition, at.%": {"Rh": 56.7, "Al": 43.3}, "the perfect crystal": "RhAl (CsCl type), Pm-3m (221)", "series": ["The residual resistivity of RhAl (CsCl type) with vacancies on sites of Al", "The residual resistivity of RhAl (CsCl type) with defects, about 12 for each 100 of all the crystal's sites", "The residual resistivity of aluminides with vacancies on sites of Al, about 12 for each 100 of all the crystal's sites"], "method": "The Kubo–Greenwood formula, summed by our own script on the levels and velocities of plane-wave PAW DFT in VASP 6.6.1, in r²SCAN, PBEsol and LDA, all on structures that PBEsol relaxed at 400 eV on 2×2×2 k-points. Each method has one self-consistent run on each cell, on 8 other inequivalent k-points, at 400 eV, with a Gaussian smearing of 0.1 eV and the PBE PAW datasets Al and Rh. The runs have no spin, and no moments were tried. A periodic cell conducts perfectly by itself, so each one's conductivity, as a mean over directions, was summed with an added scattering rate η of 0.1 to 0.5 eV (a Lorentzian's half width), and fitted to 1/(ρ + aη) + cη. The result is the cells' mean ρ, and the extrapolation is our own. The atoms are at rest, so it leaves out phonons, as well as grain boundaries, surfaces, spin–orbit coupling and localisation beyond the cell.", "structures found by": "Three supercells of different shapes each had 106 Rh and 106 Al sites. In each, 25 random Al atoms were taken out. Each cell was shaken and relaxed on the learned potential PET-MAD, and PBEsol then relaxed its atoms and its cell. The disorder is frozen in, and wasn't annealed. We didn't calculate whether the crystal would hold so much, or would hold it in this form, so a real film may instead have other defects, clusters or a second phase.", "our tests": "We compared about 680 of our results with about 3 defects for each 100 sites, in PBEsol, with the dilute limit by another method and program, which they needn't match exactly. In hosts with ample carriers, about 530 defects with no spin gave a median of 0.99 times that limit, with four fifths between 0.78 and 1.22 times, and all between 0.3 and 2.5. Another 70 weak scatterers, whose limit is under 5 µΩ·cm, gave 0.8 to 2.3 times, and 34 that were run with spin 0.2 to 1.9. In semimetals and other hosts with few carriers, 46 gave 0.1 to 3.3 times. That leaves out the cases that we call unresolved and ten whose guests lay in another place, and no larger amount was compared. The functionals share these errors, so their spread is no bound on them.", "lab check": "This method narrowly passed its lab check on crystals. r²SCAN (or PBEsol, for three with moments) was off by a factor of 1.32 on average, where our limit for passing is 1.35, against the measured residual resistivities of 21 crystals with 2 to 26% of vacancies or solutes. It gave 0.6 to 1.3 times the measured value, but 3.5 times for one nitride whose perfect crystal is unstable. It put in the right order all ten pairs that differ only in amount, and whose measured values differ by over 20%. None had interstitials or exchanged atoms, and none was of NiAl, TiN, Ru, Mo, Rh or Ir.", "results": {"r²SCAN": {"the residual resistivity, in µΩ·cm": 35.6, "the same from each cell alone, µΩ·cm": [41.2, 37.6, 28.1], "the same from η of 0.2 to 0.6 eV, µΩ·cm": 38.1, "the same for the perfect crystal, which should give zero, µΩ·cm": 0.7, "states at the Fermi level, per eV and atom": 0.39, "the perfect crystal's states there": 0.23}, "PBEsol": {"the residual resistivity, in µΩ·cm": 34.4, "the same from each cell alone, µΩ·cm": [39.6, 36.0, 27.6], "the same from η of 0.2 to 0.6 eV, µΩ·cm": 37.0, "the same for the perfect crystal, which should give zero, µΩ·cm": 0.7, "states at the Fermi level, per eV and atom": 0.43, "the perfect crystal's states there": 0.25}, "LDA": {"the residual resistivity, in µΩ·cm": 34.0, "the same from each cell alone, µΩ·cm": [39.1, 35.6, 27.3], "the same from η of 0.2 to 0.6 eV, µΩ·cm": 36.6, "the same for the perfect crystal, which should give zero, µΩ·cm": 0.7, "states at the Fermi level, per eV and atom": 0.43, "the perfect crystal's states there": 0.25}}, "the methods' range, as % of their mean": 5, "the resistivity over the number of defects for each 100 of all the sites, µΩ·cm": {"r²SCAN": 3.0, "PBEsol": 2.9, "LDA": 2.9}, "the relaxed cells, in PBEsol": {"density, g/cm³": 8.31, "the perfect crystal's density, g/cm³": 8.22, "swelling over the perfect crystal with as many sites, % by volume (unsure by 0.5 points or more)": -5.9, "the largest principal strain of any cell against the perfect crystal, at equal volumes, % (unsure by up to 2 points)": 0.4, "rms move of the atoms from their sites, Å": 0.09, "shortest and typical distance from an atom of the first element to the nearest of the second, Å": {"Al–Al": [2.7, 2.86], "Al–Rh": [2.41, 2.49], "Rh–Rh": [2.48, 2.83]}}, "the first cell": {"vectors, Å": [[-0.031, -11.629, 5.79], [2.919, -5.855, -11.676], [14.557, 2.948, 2.899]], "atoms, Å": [["Al", 4.3, -10.17, -7.23], ["Al", 4.31, -16.03, -4.44], ["Al", 4.26, -13.1, -4.41], ["Al", 4.34, -10.18, -1.6], ["Al", 4.35, -10.18, 1.43], ["Al", 4.45, -10.25, 4.37], ["Al", 4.23, -7.21, -4.55], ["Al", 4.34, -7.12, -1.65], ["Al", 4.38, -7.24, 1.44], ["Al", 4.37, -7.23, 4.37], ["Al", 4.43, -4.43, -7.13], ["Al", 4.35, -4.29, 1.44], ["Al", 7.31, -10.17, -7.29], ["Al", 4.35, -13.1, 1.4], ["Al", 4.41, -1.45, 1.46], ["Al", 7.25, -16.03, -4.4], ["Al", 7.34, -13.08, -4.42], ["Al", 7.19, -13.11, -1.46], ["Al", 7.21, -10.18, -4.41], ["Al", 7.3, -10.24, -1.51], ["Al", 7.21, -10.26, 1.4], ["Al", 7.2, -7.3, -7.22], ["Al", 7.18, -7.21, -1.65], ["Al", 7.25, -7.25, 1.37], ["Al", 7.29, -7.22, 4.39], ["Al", 7.3, -4.35, -7.25], ["Al", 7.26, -4.31, -1.58], ["Al", 7.23, -4.26, 1.41], ["Al", 7.19, -1.49, -1.54], ["Al", 10.19, -7.32, -7.25], ["Al", 7.26, 1.43, 1.45], ["Al", 10.18, -13.08, -1.5], ["Al", 10.18, -10.19, -4.41], ["Al", 10.13, -10.21, 1.38], ["Al", 10.07, -10.22, 4.37], ["Al", 10.18, -7.31, -4.39], ["Al", 10.16, -7.3, -1.55], ["Al", 10.13, -7.27, 1.42], ["Al", 10.16, -7.23, 4.39], ["Al", 13.01, -13.02, -4.44], ["Al", 10.16, -4.37, -7.23], ["Al", 10.19, -4.33, -4.41], ["Al", 10.12, -4.29, -1.56], ["Al", 10.18, -4.29, 1.43], ["Al", 10.19, -4.27, 4.35], ["Al", 10.15, -1.43, -1.54], ["Al", 10.14, -1.42, 1.44], ["Al", 13.23, -7.32, -7.28], ["Al", 10.21, 1.42, 1.47], ["Al", 13.13, -13.06, -1.57], ["Al", 13.09, -10.24, -1.53], ["Al", 13.12, -10.21, 1.41], ["Al", 13.09, -10.22, 4.32], ["Al", 13.17, -7.39, -4.36], ["Al", 13.18, -7.37, -1.57], ["Al", 13.11, -7.29, 1.34], ["Al", 13.06, -7.23, 4.35], ["Al", 13.06, -7.23, 7.23], ["Al", 13.17, -4.41, -7.32], ["Al", 13.19, -4.38, -4.41], ["Al", 13.17, -4.32, -1.57], ["Al", 13.15, -4.27, 1.32], ["Al", 13.09, -4.29, 4.33], ["Al", 13.15, -1.42, -4.43], ["Al", 13.13, -1.44, -1.5], ["Al", 16.03, -4.38, -7.3], ["Al", 16.04, -13.03, -1.48], ["Al", 16.11, -10.21, 1.42], ["Al", 1.48, -13.26, 1.52], ["Al", 16.04, -7.31, -1.53], ["Al", 1.48, -10.2, -1.53], ["Al", 1.44, -10.21, 1.46], ["Al", 1.4, -10.17, 4.36], ["Al", 16.14, -4.33, -4.31], ["Al", 1.49, -7.2, -1.59], ["Al", 1.39, -7.17, 1.41], ["Al", 4.25, -13.05, -7.35], ["Al", 1.44, -4.36, -1.49], ["Al", 1.35, -4.3, 1.41], ["Al", 1.43, -1.52, -1.45], ["Al", 4.29, -7.36, -10.18], ["Rh", 17.34, -8.63, -5.89], ["Rh", 14.52, 2.93, 2.89], ["Rh", 2.84, -14.53, -5.9], ["Rh", 2.94, -14.58, -2.88], ["Rh", 2.8, -11.68, -5.89], ["Rh", 2.92, -11.68, -2.96], ["Rh", 2.89, -11.64, -0.02], ["Rh", 2.9, -11.66, 2.93], ["Rh", 2.86, -8.8, -8.72], ["Rh", 2.88, -8.79, -5.82], ["Rh", 2.88, -8.68, -3.01], ["Rh", 2.9, -8.69, -0.05], ["Rh", 2.89, -8.7, 2.9], ["Rh", 2.95, -5.83, -8.68], ["Rh", 2.59, -5.53, -5.62], ["Rh", 2.91, -5.63, -3.07], ["Rh", 2.93, -5.76, -0.04], ["Rh", 2.88, -5.77, 2.9], ["Rh", 2.97, -2.99, -5.78], ["Rh", 3.09, -3.0, -2.78], ["Rh", 2.92, -2.88, -0.02], ["Rh", 2.9, -0.02, 0.01], ["Rh", 5.8, -14.55, -5.88], ["Rh", 5.79, -14.55, -2.94], ["Rh", 5.78, -11.66, -5.86], ["Rh", 5.76, -11.67, -2.98], ["Rh", 5.75, -11.67, -0.08], ["Rh", 5.8, -11.69, 2.86], ["Rh", 5.78, -8.74, -8.74], ["Rh", 5.77, -8.73, -5.82], ["Rh", 5.77, -8.68, -3.04], ["Rh", 5.78, -8.7, -0.09], ["Rh", 5.83, -8.72, 2.89], ["Rh", 5.84, -8.71, 5.8], ["Rh", 5.8, -5.86, -8.72], ["Rh", 5.93, -5.82, -5.68], ["Rh", 5.79, -5.62, -3.14], ["Rh", 5.79, -5.77, -0.09], ["Rh", 5.83, -5.78, 2.89], ["Rh", 5.94, -2.95, -5.61], ["Rh", 5.59, -3.05, -2.9], ["Rh", 5.76, -2.88, -0.08], ["Rh", 5.85, -2.87, 2.94], ["Rh", 5.86, -0.06, 0.01], ["Rh", 8.74, -14.54, -2.96], ["Rh", 8.76, -11.62, -5.87], ["Rh", 8.76, -11.64, -2.95], ["Rh", 8.72, -11.7, 0.0], ["Rh", 8.65, -11.65, 2.84], ["Rh", 8.71, -8.73, -5.83], ["Rh", 8.68, -8.73, -2.96], ["Rh", 8.69, -8.72, -0.08], ["Rh", 8.68, -8.72, 2.88], ["Rh", 8.66, -8.72, 5.82], ["Rh", 8.75, -5.86, -8.72], ["Rh", 8.7, -5.84, -5.78], ["Rh", 8.69, -5.8, -3.02], ["Rh", 8.71, -5.78, -0.08], ["Rh", 8.71, -5.76, 2.86], ["Rh", 8.73, -2.87, -5.77], ["Rh", 8.66, -2.83, -3.1], ["Rh", 8.68, -2.87, -0.04], ["Rh", 8.69, -2.87, 2.9], ["Rh", 8.65, -0.03, 0.0], ["Rh", 11.62, -14.57, -2.97], ["Rh", 11.61, -11.56, -5.89], ["Rh", 11.58, -11.62, -2.98], ["Rh", 11.59, -11.63, -0.05], ["Rh", 11.61, -11.64, 2.83], ["Rh", 11.66, -8.77, -5.85], ["Rh", 11.63, -8.79, -2.94], ["Rh", 11.62, -8.74, -0.06], ["Rh", 11.62, -8.72, 2.87], ["Rh", 11.62, -8.74, 5.8], ["Rh", 11.62, -5.86, -8.72], ["Rh", 11.69, -5.85, -5.83], ["Rh", 11.66, -5.82, -2.96], ["Rh", 11.63, -5.8, -0.09], ["Rh", 11.65, -5.79, 2.84], ["Rh", 11.63, -5.74, 5.81], ["Rh", 11.69, -2.91, -5.85], ["Rh", 11.64, -2.87, -3.0], ["Rh", 11.64, -2.87, -0.07], ["Rh", 11.71, -2.84, 2.84], ["Rh", 11.67, -0.01, 0.0], ["Rh", 11.74, -0.03, 2.87], ["Rh", 14.56, -14.56, -3.01], ["Rh", 14.58, -11.56, -3.02], ["Rh", 14.62, -11.62, -0.06], ["Rh", 14.63, -11.68, 2.86], ["Rh", 14.67, -8.78, -5.76], ["Rh", 14.71, -8.94, -3.07], ["Rh", 14.58, -8.77, -0.06], ["Rh", 14.56, -8.73, 2.88], ["Rh", 14.51, -8.73, 5.8], ["Rh", 14.65, -5.88, -5.83], ["Rh", 14.62, -5.85, -2.97], ["Rh", 14.57, -5.81, -0.09], ["Rh", 14.55, -5.79, 2.84], ["Rh", 14.52, -5.75, 5.78], ["Rh", 14.62, -2.9, -5.85], ["Rh", 14.63, -2.87, -2.98], ["Rh", 14.64, -2.85, -0.16], ["Rh", 14.5, -2.82, 2.81], ["Rh", 14.49, -0.03, 0.04], ["Rh", 14.41, 0.02, 2.83]]}, "run_times": ["relaxations with the learned potential PET-MAD, and not DFT, 4 runs (187 to 212 atoms): 22 to 51 s each on 4 vCPUs (AMD EPYC, Intel Xeon).", "PBEsol relaxation, in VASP, 4 runs (187 to 212 atoms): 643 to 2,212 s each on 32 vCPUs (AMD EPYC, Intel Xeon).", "r²SCAN single point with optical matrix elements, in VASP, 6 runs (187 to 212 atoms): 1,139 to 2,417 s each on 32 vCPUs (AMD EPYC, Intel Xeon).", "PBEsol single point with optical matrix elements, in VASP, 6 runs (187 to 212 atoms): 793 to 2,138 s each on 32 vCPUs (AMD EPYC, Intel Xeon).", "LDA single point with optical matrix elements, in VASP, 6 runs (187 to 212 atoms): 850 to 2,526 s each on 32 vCPUs (AMD EPYC, Intel Xeon)."]}